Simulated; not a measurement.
{"formula": "Pd2AuZn6", "space_group": "P-62m", "property": "electric field gradients and quadrupole couplings", "method": {"name": "r²SCAN", "program": "our DFT code", "known_error": "These runs use's own PAW data, which differ from the ground state's."}, "notes": ["The gradients are for atoms at rest. Vzz is the tensor's principal value of largest size. A coupling is the size of eQVzz/h, for the isotope's tabulated quadrupole moment Q (Stone, IAEA, INDC(NDS)-0833, 2021). A site's number counts its element's sites in the structure's order.", "Spin–orbit coupling is left out, which can move the gradients at and beside Au. In our tests it moved some heavy elements' by next to nothing, and Bi's in Bi₂Se₃ by over half."], "caution": "Some of these results are doubtful; see the notes after them.", "values": {"sites": {"Pd": {"Vzz_1e21_V_per_m2": -1.03, "asymmetry": 0.0, "isotope": "105Pd", "quadrupole_coupling_size_MHz": 16.4, "highest_NQR_line_MHz": 4.93}, "Au": {"Vzz_1e21_V_per_m2": -3.03, "asymmetry": 0.0, "Vzz_axis": "along c (towards a neighbouring Au)", "isotope": "197Au", "quadrupole_coupling_size_MHz": 40.1, "highest_NQR_line_MHz": 20.0}, "Zn1": {"Vzz_1e21_V_per_m2": 3.84, "asymmetry": 0.35, "isotope": "67Zn", "quadrupole_coupling_size_MHz": 11.3, "highest_NQR_line_MHz": 3.32}, "Zn2": {"Vzz_1e21_V_per_m2": -2.49, "asymmetry": 0.37, "isotope": "67Zn", "quadrupole_coupling_size_MHz": 7.34, "highest_NQR_line_MHz": 2.14}}}, "structure": {"cell": {"a": 7.383, "c": 2.801}, "sites": [["Pd", "2c", "1/3", "2/3", 0], ["Au", "1b", 0, 0, 0.5], ["Zn", "3f", 0.3073, 0, 0], ["Zn", "3g", 0.625, 0, 0.5]], "relaxed_in": "r²SCAN", "starting_structure": "a calculated one from the Alexandria database"}, "ground_state": {"method": "r²SCAN", "program": "our DFT code", "energy_above_hull_meV_per_atom": 70, "magnetic_order": "none"}, "notes_on_the_results": {"notes": ["At Au, a coarser mesh of k-points changes the gradient by 22%.", "By Löwdin's projections in our DFT code, Au's d orbitals hold 9.77 electrons, and dxy + dx²−y² − (dxz + dyz)/2 − dz² is 0.00, with z along the axis of Vzz. These counts move charge from anions to cations, so they compare only between sites with like neighbours, and to about 0.03 electron. A positive imbalance makes Vzz more positive, but uneven p orbitals, which aren't counted, often outweigh it.", "The gradient at Pd is what is left of large parts that cancel. In our repeats of gradients over 0.3 × 10²¹ V/m² that passed our other checks, our DFT code's and VASP's sizes differed by over a quarter at 3 of 36 sites of Pd.", "The gradient at Au is less sure than the known error says. Those of linear gold(I) were 11 to 38% too small, and those of square-planar gold(III) up to 1.9 mm/s off, most of all where the measured one is near zero.", "At Pd, Zn1 and Zn2, a coarser mesh of k-points may change the gradient by up to a quarter, or by 0.04 × 10²¹ V/m² where it is small."]}, "run_times": {"this_property": ["Our DFT code, r²SCAN single point with electric field gradients (9 atoms, 3,509 k-points): 1.7 min on 4 vCPUs (Intel Xeon).", "Our DFT code, r²SCAN single point with electric field gradients on a coarser k-mesh as a check (9 atoms, 1,863 k-points): 33 s on 4 vCPUs (Intel Xeon).", "Our DFT code, r²SCAN single point (9 atoms, 882 k-points): 41 s on 4 vCPUs (AMD EPYC).", "Together these used 12 vCPU-minutes."]}}